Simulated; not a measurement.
{"formula": "BeCdGe2As4", "space_group": "I-4", "property": "effective masses", "method": {"name": "r²SCAN without spin–orbit coupling or phonons, as the bare bands' conductivity masses, averaged over each edge's carriers at 300 K", "program": "The DFT code and BoltzTraP2 26.3.1", "known_error": "In our tests against HSE06 with spin–orbit coupling, r²SCAN's mean masses were 8% off for the electrons of 12 semiconductors and 13% off for the holes of nine, which were mostly too light."}, "notes": ["A carrier's mass is the harmonic mean over directions.", "The distance to the next band is the least at one k-point, among the states within 0.1 eV of the edge.", "Spin–orbit coupling splits a degenerate valence top, and can make the holes' density-of-states mass lighter.", "Coordinates of k are in the reciprocal axes of the conventional cell."], "structure": {"cell": {"a": 5.66, "c": 11.203}, "sites": [["Be", "2a", 0, 0, 0], ["Cd", "2c", 0, 0.5, 0.25], ["Ge", "2b", 0, 0, 0.5], ["Ge", "2d", 0, 0.5, 0.75], ["As", "8g", 0.2254, 0.2497, 0.8849]], "relaxed_in": "r²SCAN", "starting_structure": "a calculated one from the Open Quantum Materials Database"}, "values": {"electron_mass_mₑ": 0.23, "electron_masses_by_direction_mₑ": {"in the ab plane": 0.22, "along c": 0.28}, "electron_density_of_states_mass_mₑ": 0.36, "effective_density_of_conduction_states_at_300_K_per_cm3": 5.4e+18, "conduction_bottom_at": "zone-boundary point k = (0.5, 0.5, 0)", "distance_to_the_next_conduction_band_eV": 0.64, "hole_mass_mₑ": 0.33, "hole_masses_by_direction_mₑ": {"in the ab plane": 0.31, "along c": 0.37}, "hole_density_of_states_mass_mₑ": 0.78, "effective_density_of_valence_states_at_300_K_per_cm3": 1.7e+19, "valence_top_at": "Γ", "distance_to_the_next_valence_band_eV": 0.0}, "ground_state": {"method": "r²SCAN", "program": "dft", "energy_above_hull_meV_per_atom": 39, "magnetic_order": "none"}, "notes_on_the_results": {"notes": ["Two bands meet at the valence top.", "The remaining notes are on the crystal's structure and ground state.", "At its size, the gap in r²SCAN is typically 20 to 40% too narrow, by our tests, and can be under half the real one."]}, "run_times": {"this_property": ["r²SCAN single point with band energies (8 atoms, 128 k-points, bands at 48 k-points): 18 s on 4 vCPUs (Intel Xeon).", "r²SCAN single point with band energies, 5 runs (8 atoms, 128 k-points): from 9 s (bands at 262 k-points) to 13 s (bands at 320 k-points) on 16 vCPUs (AMD EPYC), summing to 59 s.", "BoltzTraP2, band interpolation and Boltzmann transport (8 atoms, 4 bands, 743 irreducible k-points): 30 s on 4 vCPUs (AMD EPYC).", "Together these used 19 vCPU-minutes."]}}